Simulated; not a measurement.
{"property": "core-level binding energies and their shifts (XPS)", "surface": "Ir(111), with a quarter layer of O in fcc hollows (2×2)", "species": "Ta(NMe2)5 (pentakis(dimethylamido)tantalum), after a reaction on the surface. It is split into C10H28N5Ta (bonded to the surface's Ir and O) and 2 × H (bonded to the surface's Ir). Within the adsorbate 3 C–H bonds opened and 1 N–H bond formed. Within the slab 1 Ir–O bond opened.", "series": ["Core levels of the products of the adsorption of compounds of Ta on Ir(111), with a quarter layer of O in fcc hollows (2×2), changing the ligands", "Core levels of the products of the adsorption of Ta(NMe2)5 on metals with adsorbed O, changing the metal, with its usual cover of O"], "slab": "The slab was cut from the bulk crystal, with 4 atomic layers. The lowest 2 are held at the bulk's places. Here its cell has 64 Ir, 4 O, Ta, 10 C, 5 N and 30 H in all, on 1.02 nm², which makes 0.98 of the added species per nm².", "definition": "A binding energy is the energy that takes one electron out of that atom's core shell, with the other electrons relaxed and the nuclei held, as in the main line of an X-ray photoelectron spectrum (XPS). It counts from the Fermi level. For a shift from a gas, the clean face's work function is added. A shift is this line less the other, so that a positive one is a higher binding energy. Its initial-state part is the change in the depth of the shell's Kohn–Sham level without a hole, and its final-state part is the rest, which is negative where the hole is better screened. Satellites, multiplets and vibrations are left out.", "method": "Plane-wave PAW DFT in VASP 6.6.1, in r²SCAN, RPBE and PBEsol, all on that one structure, with a cutoff of 450 eV, real-space projectors, Gaussian smearing of 0.15 eV, a shifted 3×3 mesh, and the Coulomb kernel cut off across the vacuum. The PAW files are Ir, O, Ta_pv, C, N_GW and H. Each energy is the difference of two self-consistent total energies, with and without the hole (ΔSCF). The hole is spherical and has no spin, and the rest of the core is frozen. The runs have no spin. The electron goes to the Fermi level. Our own classical correction, for a charge and its mirror image with the calculated dipole, takes out the repulsion of the hole's periodic images. Charges are Bader's, from critic2, and count the hole's own. They're only a rough guide to a shift, since a hole makes its atom's basin swell, and the border between two atoms of one element moves easily. So a species' gain of Bader electrons overstates what the hole draws from the slab, most of all where its atom is bonded to the surface. A bond here is a distance within about 0.4 Å of the sum of two covalent radii.", "scale": "The calculation gives only differences, so each functional is made to match one measured line of each element, which no shift depends on: Ta 4f7/2 at 21.6 eV from the Fermi level in tantalum (as given by the X-Ray Data Booklet); C 1s at 290.84 eV in CH4 gas (as given by Wang and Chong, 2025); N 1s at 405.52 eV in NH3 gas (as given by Jana and Herbert, 2023); Ir 4f7/2 at 60.8 eV from the Fermi level in iridium (as given by the X-Ray Data Booklet); O 1s at 539.9 eV in H2O gas (as given by Ozaki et al., 2016).", "known_errors": "Our lab check was on faces of metals, clean and with atoms or small molecules. r²SCAN missed 19 measured shifts of the substrate's own top atoms by 0.07 eV on average, or 20% of their mean size (RPBE by 0.06 eV and PBEsol by 0.06 eV), and by 0.1 at most, and had the right sign in 15 of the 15 of 0.2 eV or more. It missed 34 binding energies by 0.20 eV on average, or 0.05% (RPBE by 0.26 eV and PBEsol by 0.27 eV), and by 0.7 at most. In a change of those from one species or surface to another it missed by 0.29 eV, or 23% of the changes' mean size. That met our own marks. It had no case like this one, with such a species on this sort of substrate, so these values' errors may be larger. A transition metal's own line in a compound is less sure: r²SCAN missed 6 measured shifts of Ti, Cr, Fe and Co between gases by 0.45 eV on average, or 18% (HSE06 by 0.30 eV). The scale of Ta is set in a metallic crystal, and carries over to other materials less well. On such scales r²SCAN's binding energies of gases were off from measurements by -0.1 to +0.1 eV for Sn, -1.2 to -0.3 eV for Ti, -1.1 to -0.3 eV for Cr, +0.3 to +0.4 eV for Fe and +0.2 to +0.9 eV for Co (at most 0.3%), and no other element was tested. A distance between such a line and another element's has that error too, and shifts between like compounds should be surer. On the molecules by which we chose the PAW files, r²SCAN's shifts differed on average from those of all-electron PySCF, whose whole core relaxes, by 0.19 eV for Ta (6%; 3 molecules; 0.07 eV in the final-state part alone), 0.05 eV for C (1%; 10 molecules; 0.03 eV in the final-state part alone), 0.04 eV for N (1%; 8 molecules; 0.02 eV in the final-state part alone) and 0.03 eV for O (2%; 8 molecules; 0.05 eV in the final-state part alone). No all-electron calculation has tested the frozen core of Ir. In tests on Al, Cu or Ru, a line moved by 0.02 eV on average and 0.07 at most with the holes twice as far apart, at the same coverage (6 holes, in PBEsol); by 0.01 eV on average and 0.02 at most with a finer k-mesh (6 holes, in PBEsol); by 0.04 eV on average and 0.14 at most with a cutoff of 600 eV and exact projectors (6 holes, in r²SCAN). At the top of a tall species the holes' distance moved one by 0.11 eV. No thicker slab of a metal was tested. No shift of a surface species from a free molecule was checked against measurements, and such a one also has the error of the face's vacuum level. The lines are for this coverage, and include the field of the species in the other cells. In three PBEsol tests outside metals, a quarter of the coverage moved a line by 0.14 to 0.37 eV, or 14 to 27% of the species' change to the vacuum level. A line also depends on its structure: bonds 0.02 Å shorter moved one molecule's Hf 4f by 0.22 eV.", "not_calculated": "The lines of 3 further sorts of atom in or beside the species.", "substrate": {"about": "Its own lines are of a hole in a supercell of 64 atoms of the bulk crystal, at the slab's calculated lattice. The scales' crystals have lattices of their own, so even a pure metal's line can differ a little from the one that sets its scale.", "binding_energy_eV": {"Ir 4f7/2": {"r²SCAN": 60.81, "RPBE": 60.81, "PBEsol": 60.81}}, "clean_face's_work_function_eV": {"r²SCAN": 5.71, "RPBE": 5.47, "PBEsol": 5.73}, "work_function_with_the_species_in_r²SCAN_eV": 3.86}, "lines": [{"line": "Ta 4f7/2", "atom": "Ta1", "which_is": "Ta in C10H28N5Ta, bonded to 5 N, and to O of the surface", "atoms_like_it_with_itself": 1, "bond_lengths_ang": {"N": [2.0, 2.01, 2.03, 2.23, 2.44], "surface O": [1.99]}, "height_over_the_clean_face's_outermost_heavy_atom_ang": 2.4, "binding_energy_eV": {"r²SCAN": 24.37, "RPBE": 24.07, "PBEsol": 23.9}, "shifts": [{"from": "free Ta(NMe2)5's Ta bonded to 5 N", "eV": {"r²SCAN": 0.7, "RPBE": 0.53, "PBEsol": 0.73}, "initial-state_part_in_r²SCAN_eV": 2.42, "final-state_part_in_r²SCAN_eV": -1.72}], "in_r²SCAN": {"bader_charge_without_and_with_the_hole_e": [2.64, 2.3], "species'_gain_of_bader_electrons_with_the_hole": 0.84, "correction_for_the_hole's_images_already_included_eV": -0.03}}, {"line": "C 1s", "atom": "C2", "which_is": "C in C10H28N5Ta, bonded to N, and to 3 Ir of the surface", "atoms_like_it_with_itself": 1, "bond_lengths_ang": {"N": [1.32], "surface Ir": [2.02, 2.06, 2.09]}, "height_over_the_clean_face's_outermost_heavy_atom_ang": 0.3, "binding_energy_eV": {"r²SCAN": 284.7, "RPBE": 284.71, "PBEsol": 284.9}, "shifts": [{"from": "free Ta(NMe2)5's C bonded to 3 H and N", "eV": {"r²SCAN": -0.26, "RPBE": -0.41, "PBEsol": -0.01}, "initial-state_part_in_r²SCAN_eV": 3.52, "final-state_part_in_r²SCAN_eV": -3.78}], "in_r²SCAN": {"bader_charge_without_and_with_the_hole_e": [0.33, -0.51], "species'_gain_of_bader_electrons_with_the_hole": 1.23, "correction_for_the_hole's_images_already_included_eV": 0.0}}, {"line": "N 1s", "atom": "N3", "which_is": "N in C10H28N5Ta, bonded to 2 C and Ta", "atoms_like_it_with_itself": 3, "bond_lengths_ang": {"C": [1.45, 1.46], "Ta": [2.01]}, "height_over_the_clean_face's_outermost_heavy_atom_ang": 3.0, "binding_energy_eV": {"r²SCAN": 397.75, "RPBE": 397.82, "PBEsol": 397.94}, "shifts": [{"from": "free Ta(NMe2)5's N bonded to 2 C and Ta (the mean of 5 such atoms, at 402.88 eV in r²SCAN, which lie from 402.74 to 403.32)", "eV": {"r²SCAN": 0.58, "RPBE": 0.46, "PBEsol": 0.63}, "initial-state_part_in_r²SCAN_eV": 2.08, "final-state_part_in_r²SCAN_eV": -1.5}], "in_r²SCAN": {"bader_charge_without_and_with_the_hole_e": [-1.23, -1.18], "species'_gain_of_bader_electrons_with_the_hole": 0.57, "correction_for_the_hole's_images_already_included_eV": -0.1}}, {"line": "N 1s", "atom": "N4", "which_is": "N in C10H28N5Ta, bonded to 2 C and Ta", "atoms_like_it_with_itself": 1, "bond_lengths_ang": {"C": [1.32, 1.47], "Ta": [2.23]}, "height_over_the_clean_face's_outermost_heavy_atom_ang": 1.6, "binding_energy_eV": {"r²SCAN": 397.49, "RPBE": 397.53, "PBEsol": 397.69}, "shifts": [{"from": "free Ta(NMe2)5's N bonded to 2 C and Ta (the mean of 5 such atoms, at 402.88 eV in r²SCAN, which lie from 402.74 to 403.32)", "eV": {"r²SCAN": 0.32, "RPBE": 0.17, "PBEsol": 0.37}, "initial-state_part_in_r²SCAN_eV": 2.55, "final-state_part_in_r²SCAN_eV": -2.23}], "in_r²SCAN": {"bader_charge_without_and_with_the_hole_e": [-1.33, -1.26], "species'_gain_of_bader_electrons_with_the_hole": 0.75, "correction_for_the_hole's_images_already_included_eV": -0.03}}, {"line": "N 1s", "atom": "N5", "which_is": "N in C10H28N5Ta, bonded to H, 2 C and Ta", "atoms_like_it_with_itself": 1, "bond_lengths_ang": {"H": [1.03], "C": [1.48, 1.48], "Ta": [2.44]}, "height_over_the_clean_face's_outermost_heavy_atom_ang": 2.2, "binding_energy_eV": {"r²SCAN": 399.39, "RPBE": 399.46, "PBEsol": 399.46}, "shifts": [{"from": "free Ta(NMe2)5's N bonded to 2 C and Ta (the mean of 5 such atoms, at 402.88 eV in r²SCAN, which lie from 402.74 to 403.32)", "eV": {"r²SCAN": 2.21, "RPBE": 2.09, "PBEsol": 2.14}, "initial-state_part_in_r²SCAN_eV": 3.15, "final-state_part_in_r²SCAN_eV": -0.94}], "in_r²SCAN": {"bader_charge_without_and_with_the_hole_e": [-1.19, -1.22], "species'_gain_of_bader_electrons_with_the_hole": 0.46, "correction_for_the_hole's_images_already_included_eV": -0.07}}, {"line": "C 1s", "atom": "C6", "which_is": "C in C10H28N5Ta, bonded to 3 H and N", "atoms_like_it_with_itself": 9, "bond_lengths_ang": {"H": [1.09, 1.09, 1.09], "N": [1.48]}, "height_over_the_clean_face's_outermost_heavy_atom_ang": 2.8, "binding_energy_eV": {"r²SCAN": 285.56, "RPBE": 285.64, "PBEsol": 285.54}, "shifts": [{"from": "free Ta(NMe2)5's C bonded to 3 H and N", "eV": {"r²SCAN": 0.61, "RPBE": 0.52, "PBEsol": 0.63}, "initial-state_part_in_r²SCAN_eV": 1.83, "final-state_part_in_r²SCAN_eV": -1.22}], "in_r²SCAN": {"bader_charge_without_and_with_the_hole_e": [0.28, -0.8], "species'_gain_of_bader_electrons_with_the_hole": 0.45, "range_of_the_like_atoms'_initial-state_shifts_from_this_one_eV": [-0.41, 0.14], "correction_for_the_hole's_images_already_included_eV": -0.1}}, {"line": "Ir 4f7/2", "atom": "Ir7", "which_is": "surface Ir bonded to 2 H, O and 9 Ir, and to C of the species", "atoms_like_it_with_itself": 1, "bond_lengths_ang": {"H": [1.8, 1.8], "O": [2.1], "Ir": "2.70 to 3.10", "species C": [2.09]}, "height_over_the_clean_face's_outermost_heavy_atom_ang": -0.9, "binding_energy_eV": {"r²SCAN": 60.81, "RPBE": 60.8, "PBEsol": 60.78}, "shifts": [{"from": "the substrate's own line", "eV": {"r²SCAN": 0.0, "RPBE": -0.01, "PBEsol": -0.02}, "initial-state_part_in_r²SCAN_eV": -0.18, "final-state_part_in_r²SCAN_eV": 0.18}], "in_r²SCAN": {"bader_charge_without_and_with_the_hole_e": [0.38, 0.22], "correction_for_the_hole's_images_already_included_eV": 0.0}}, {"line": "O 1s", "atom": "O8", "which_is": "surface O bonded to 2 Ir, and to Ta of the species", "atoms_like_it_with_itself": 1, "bond_lengths_ang": {"Ir": [2.12, 2.13], "species Ta": [1.99]}, "height_over_the_clean_face's_outermost_heavy_atom_ang": 0.5, "binding_energy_eV": {"r²SCAN": 529.65, "RPBE": 529.72, "PBEsol": 529.94}, "in_r²SCAN": {"bader_charge_without_and_with_the_hole_e": [-1.04, -0.73], "correction_for_the_hole's_images_already_included_eV": -0.02}}, {"line": "Ir 4f7/2", "atom": "Ir9", "which_is": "surface Ir bonded to H and 12 Ir", "atoms_like_it_with_itself": 1, "bond_lengths_ang": {"H": [1.81], "Ir": "2.62 to 3.10"}, "height_over_the_clean_face's_outermost_heavy_atom_ang": -3.5, "binding_energy_eV": {"r²SCAN": 60.78, "RPBE": 60.79, "PBEsol": 60.78}, "shifts": [{"from": "the substrate's own line", "eV": {"r²SCAN": -0.03, "RPBE": -0.02, "PBEsol": -0.03}, "initial-state_part_in_r²SCAN_eV": -0.05, "final-state_part_in_r²SCAN_eV": 0.02}], "in_r²SCAN": {"bader_charge_without_and_with_the_hole_e": [0.06, -0.1], "correction_for_the_hole's_images_already_included_eV": 0.0}}, {"line": "Ir 4f7/2", "atom": "Ir10", "which_is": "surface Ir bonded to H and 9 Ir, and to C of the species", "atoms_like_it_with_itself": 1, "bond_lengths_ang": {"H": [1.77], "Ir": "2.66 to 2.93", "species C": [2.06]}, "height_over_the_clean_face's_outermost_heavy_atom_ang": -1.1, "binding_energy_eV": {"r²SCAN": 60.25, "RPBE": 60.26, "PBEsol": 60.27}, "shifts": [{"from": "the substrate's own line", "eV": {"r²SCAN": -0.56, "RPBE": -0.54, "PBEsol": -0.54}, "initial-state_part_in_r²SCAN_eV": -0.69, "final-state_part_in_r²SCAN_eV": 0.13}], "in_r²SCAN": {"bader_charge_without_and_with_the_hole_e": [0.07, -0.08], "correction_for_the_hole's_images_already_included_eV": 0.0}}], "agreement_of_the_functionals": {"shifts_whose_sign_they_agree_on": 6, "shifts_whose_sign_they_disagree_on": 0, "other_shifts_within_0.1_eV_of_zero_in_one_or_more": 3, "their_mean_span": "0.14 eV, or 24% of the shifts' mean size"}, "clean_face's_top_atoms'_binding_energies_in_r²SCAN_eV": ["O bonded to 3 Ir, 0.0 Å deep: 530.22", "Ir bonded to O and 9 Ir, 1.2 Å deep: 60.71", "Ir bonded to 9 Ir, 1.3 Å deep: 60.08", "Ir bonded to 12 Ir, 3.4 Å deep: 60.88"], "structure": {"about": "In Å, with z along the outward normal. The atoms with lines are numbered, and the rest of the species and the slab's nearest atoms follow.", "cell_ang": [[10.844, 0.0, 0.0], [-5.422, 9.391, 0.0], [0.0, 0.0, 24.0]], "atoms": ["Ta1 0.00 0.00 0.00", "C2 -2.23 -0.30 -2.10", "N3 1.80 0.67 0.59", "N4 -2.04 -0.41 -0.80", "N5 -0.97 2.22 -0.21", "C6 -2.26 2.59 0.41", "Ir7 -3.70 0.61 -3.26", "O8 0.46 0.54 -1.86", "Ir9 -3.77 -1.04 -5.89", "Ir10 -2.31 -1.84 -3.48", "C 2.36 0.43 1.91", "C 2.79 1.38 -0.20", "H 2.56 1.37 2.43", "H 1.69 -0.18 2.51", "H 3.32 -0.10 1.81", "H 2.40 1.67 -1.17", "H 3.68 0.75 -0.39", "H 3.13 2.29 0.32", "C -0.03 3.36 -0.12", "H -2.10 2.90 1.44", "H -2.93 1.73 0.40", "H -2.73 3.41 -0.14", "H 0.83 3.17 -0.77", "H 0.32 3.47 0.90", "H -0.51 4.29 -0.45", "C -0.43 -3.08 -0.15", "N 0.47 -1.94 -0.08", "C 1.84 -2.43 0.04", "H -1.46 -2.78 -0.30", "H -0.36 -3.69 0.77", "H -0.15 -3.74 -0.98", "H 1.99 -2.94 1.00", "H 2.56 -1.62 -0.05", "H 2.05 -3.15 -0.76", "C -0.68 1.13 2.80", "N -0.65 -0.02 1.92", "C -1.00 -1.20 2.68", "H -0.27 2.01 2.32", "H -0.08 0.94 3.70", "H -1.70 1.36 3.15", "H -1.97 -1.08 3.19", "H -1.07 -2.08 2.04", "H -0.26 -1.40 3.46", "C -3.21 -0.86 -0.03", "H -2.96 -0.86 1.03", "H -4.06 -0.19 -0.20", "H -3.52 -1.86 -0.33", "H -1.18 2.12 -1.21", "H -3.74 -0.98 -4.08", "H -4.20 2.07 -2.32", "Ir -0.98 0.56 -3.43", "O -5.29 -0.31 -2.24", "Ir 1.65 0.55 -3.62", "O -2.39 4.50 -2.26", "Ir -2.42 -0.26 -7.99", "Ir -3.77 -2.61 -7.99", "Ir -5.13 -0.26 -7.99", "Ir 0.34 -1.89 -3.67", "Ir -1.04 -4.17 -3.60", "Ir -5.13 2.88 -3.59", "Ir -2.41 1.29 -5.70", "Ir -1.07 -1.04 -5.81", "Ir -5.12 -3.39 -5.78", "Ir -6.49 -1.04 -5.82", "Ir -5.13 1.30 -5.80", "Ir -2.37 2.94 -3.61", "Ir -2.41 -3.39 -5.83", "Ir -3.80 -4.12 -3.56", "Ir -7.81 2.85 -3.60", "Ir -6.54 0.54 -3.58", "O -2.44 -4.95 -2.30", "Ir -5.23 -1.92 -3.50"]}, "run_times": ["the ground state of a slab in VASP, in PBEsol and then RPBE and then r²SCAN (114 atoms): 3,885 s on 16 vCPUs (Intel Xeon).", "a core hole of a slab in VASP, in PBEsol and then RPBE and then r²SCAN, 10 runs (114 atoms): 1,848 to 6,411 s each on 16 vCPUs (AMD EPYC, Intel Xeon)."]}